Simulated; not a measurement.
{"formula": "Y4Ga2O9", "space_group": "P2_1/c", "property": "point defect", "of": {"defect": "Ho on Y's site", "site": ["Y", "4e", 0.236, 0.6183, 0.7201]}, "method": {"name": "HSE06 supercell at one k-point, with the atoms held where r²SCAN left them after a search in PBEsol, and corrected for its size, with the 4f electrons of Ho held in the core, as many as Ho³⁺ has", "program": "VASP 6.6.1, with our DFT code for the band gap and the permittivities, and pydefect 0.10.1 for the correction", "known_error": "This sort of defect wasn't checked systematically, but donors' levels deeper than 0.1 eV were 0.3 eV from measured ones on average, and anion vacancies' 0.5 eV; any level at which the 4f shell of Ho gains or loses an electron is missing, and so is any charge that needs one."}, "notes": ["An electron that might trap itself beside it wasn't sought.", "The remaining notes are on the crystal's structure and ground state.", "The gap in r²SCAN is typically 20 to 30% too narrow, by our tests."], "caution": "Some of these results are doubtful; see the notes after them.", "values": {"stable_charges": null, "transition_levels": null}, "structure": {"cell": {"a": 7.359, "b": 10.535, "c": 11.307, "beta": 107.87}, "sites": [["Y", "4e", 0.0841, 0.115, 0.4095], ["Y", "4e", 0.236, 0.6183, 0.7201], ["Y", "4e", 0.2741, 0.1001, 0.7995], ["Y", "4e", 0.4079, 0.6309, 0.058], ["Ga", "4e", 0.0851, 0.6729, 0.3914], ["Ga", "4e", 0.4463, 0.1678, 0.1209], ["O", "4e", 0.0251, 0.5149, 0.3266], ["O", "4e", 0.0351, 0.2345, 0.7478], ["O", "4e", 0.1179, 0.7393, 0.5455], ["O", "4e", 0.1882, 0.0058, 0.6052], ["O", "4e", 0.3136, 0.2356, 0.9719], ["O", "4e", 0.3213, 0.7315, 0.387], ["O", "4e", 0.3342, 0.0009, 0.3915], ["O", "4e", 0.4333, -0.0018, 0.141], ["O", "4e", 0.4783, 0.2467, 0.7688]], "relaxed_in": "r²SCAN", "starting_structure": "a calculated one from the Materials Project"}, "ground_state": {"method": "r²SCAN", "program": "our DFT code", "energy_above_hull_meV_per_atom": 29, "magnetic_order": "none"}, "notes_on_the_results": {"notes": ["Charges from +2 to −2 were calculated, in a supercell of 120 atoms whose images lie 11.4 Å apart. There, at one mean-value k-point, away from Γ, VASP relaxed 20 defect structures with PBEsol, and then, with r²SCAN, the best at each charge that the defect held. A relaxation stops, often at its first step in the second functional, once it is predicted to gain under 4 meV more in the first or 8 meV in the second, and that gain is counted. One that runs out of steps may have up to 50 meV left. The size correction (after Kumagai and Oba) uses a static permittivity of 12.8 to 14.7 by axis. Of three sites it is on the one that is lowest at a charge of 0, by 0.01 and 0.01 eV in PBEsol. Its other charges were started only there, and on another site its levels may differ. Of the four sites that Y has, only three were calculated.", "VASP then ran HSE06 on five of the defect's structures and on the perfect cell, with the atoms held. Those are the states that were stable in r²SCAN or might become so, and the hybrid hasn't tested any other charge. The valence-band top is the perfect cell's highest level, moved by r²SCAN's step from its k-point to the true top, and the gap of 5.3 eV is HSE06's by our DFT code.", "Its levels in HSE06 aren't settled, since the study in r²SCAN, with self-interaction taken out, traps a hole on it, and the hybrid binds it less than that study does, and by under 0.6 eV if at all, on a structure from that study.", "Counting from the valence-band top, the study from r²SCAN's energies, in the same gap, has (+1/0) at 0.84 eV; (0/−2) at 4.53 eV. That study's energy at a charge of +1 isn't plain r²SCAN's, whose self-interaction tends to spread a carrier. The trapped hole's energy is taken from its orbital, as calculated in the same structure without that carrier. Not all of that study's levels are settled.", "These further numbers aren't settled. By HSE06's own states, at +2, +1, 0, −1 and −2, (+2/+1) lies 0.20 eV above the valence-band top, (+1/0) lies 0.41 eV above the valence-band top and (0/−2) lies 0.68 eV below the conduction-band bottom."]}, "run_times": {"this_property": ["Our DFT code, r²SCAN single point (60 atoms, 12 k-points): 13 s on 16 vCPUs (Intel Xeon).", "Our DFT code, HSE06 single point with band energies (60 atoms, 6 k-points, bands at 1 k-point): 2.7 min on 32 vCPUs (Intel Xeon).", "Our DFT code, r²SCAN single point with band energies (60 atoms, 24 k-points, bands at 4 k-points): 22 s on 16 vCPUs (Intel Xeon).", "Our DFT code, r²SCAN DFPT Γ-point phonons, permittivity and Born charges with their ground state (60 atoms, 12 k-points, further k-points of its own for the field's response): 8.4 min on 16 vCPUs (Intel Xeon).", "pydefect, finite-size charge corrections, 28 runs: 2 to 8 s each on 4 vCPUs (AMD EPYC), summing to 91 s.", "Its runs, timed or not, include those on the perfect crystal, and the semilocal search for the defect's structures."]}}